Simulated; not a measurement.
{"material": "amorphous Ge₂₆Se₄₃Te₃₁", "nominal_atomic_percent": {"Ge": 26.0, "Se": 43.0, "Te": 31.0}, "how_its_cells_were_made": "A learned potential (a NEP) cooled 6 melts of about 100 atoms (starting temperature 1200 K) at 0.7 K/ps, under 0.3 GPa, and another, PET-MAD, annealed them. VASP, in r²SCAN+rVV10 without spin, then relaxed each glass's atoms and volume at 0 K. The melts were cooled under a load, which was chosen to bring six trial glasses near their measured densities. So fast a quench leaves more disorder than a real glass has, and the composition may really crystallise or unmix.", "cell": "Number 1 of 6. One cell's values scatter about the glass's.", "atoms_in_the_cell": {"Ge": 26, "Se": 43, "Te": 31}, "structure": {"method": "A learned potential's quench, last relaxed in r²SCAN+rVV10 by our DFT code.", "cubic_cell_side_angstrom": 14.903, "positions_angstrom": {"Ge": [[12.64, 4.99, 1.9], [13.88, 12.07, 3.55], [9.65, 7.96, 11.44], [5.33, 5.78, 8.15], [14.32, 0.45, 4.79], [8.87, 14.22, 8.6], [2.99, 11.55, 7.84], [0.29, 9.49, 2.52], [9.88, 8.71, 8.44], [6.47, 6.3, 11.52], [0.19, 6.68, 8.59], [2.85, 2.31, 4.94], [12.99, 6.5, 11.51], [11.93, 1.53, 7.69], [6.16, 10.02, 0.75], [12.0, 2.95, 14.66], [8.19, 4.58, 3.11], [1.9, 7.39, 1.04], [2.51, 7.98, 7.04], [1.21, 4.17, 2.64], [5.07, 3.68, 11.11], [1.26, 1.77, 1.93], [11.1, 14.67, 13.91], [12.03, 14.05, 10.44], [5.96, 13.16, 8.82], [6.38, 3.57, 5.35]], "Se": [[8.35, 2.58, 4.42], [2.31, 8.4, 3.15], [0.04, 13.14, 5.39], [7.55, 13.63, 10.53], [10.29, 0.17, 11.71], [9.61, 10.08, 10.38], [2.36, 5.12, 0.75], [3.88, 4.13, 9.07], [5.01, 10.98, 8.98], [11.31, 3.0, 2.03], [7.39, 4.21, 10.87], [11.98, 0.83, 5.28], [2.56, 10.13, 6.01], [4.53, 5.47, 12.61], [4.5, 6.97, 6.27], [3.1, 0.84, 3.13], [13.69, 9.81, 4.3], [0.44, 7.07, 6.27], [13.3, 7.98, 9.55], [11.57, 7.81, 12.89], [7.83, 7.62, 12.96], [5.95, 7.57, 9.59], [7.38, 13.4, 6.93], [13.14, 0.96, 13.97], [2.71, 4.59, 4.44], [11.72, 12.84, 2.92], [14.17, 0.59, 2.42], [1.15, 11.76, 9.36], [0.47, 11.72, 1.72], [0.71, 2.0, 6.05], [8.31, 9.41, 6.77], [12.29, 4.2, 11.27], [10.87, 12.93, 8.62], [14.49, 7.98, 0.81], [5.85, 4.98, 3.53], [9.73, 6.57, 9.52], [14.24, 5.22, 3.62], [3.32, 8.44, 14.35], [2.21, 7.66, 9.37], [13.8, 4.5, 14.79], [7.29, 4.81, 7.18], [4.81, 2.01, 6.24], [4.16, 14.7, 8.91]], "Te": [[10.96, 7.0, 1.73], [10.34, 3.94, 12.9], [8.75, 10.32, 0.92], [5.4, 7.54, 0.73], [14.79, 4.14, 9.04], [8.14, 4.73, 0.52], [11.01, 12.85, 5.38], [9.34, 1.83, 8.26], [4.79, 1.25, 11.9], [10.2, 9.98, 5.13], [12.54, 4.11, 7.37], [8.76, 11.62, 13.35], [5.84, 10.74, 13.06], [7.18, 1.08, 13.67], [3.32, 13.8, 6.66], [2.6, 1.58, 14.59], [0.52, 9.49, 12.9], [2.38, 10.76, 11.37], [1.4, 0.44, 11.04], [4.23, 12.94, 13.58], [6.16, 2.79, 0.67], [5.78, 13.73, 0.82], [0.58, 6.74, 12.32], [12.06, 8.79, 7.07], [13.25, 12.11, 11.74], [4.82, 11.56, 2.3], [9.41, 0.36, 0.76], [1.08, 2.69, 12.58], [9.86, 6.32, 4.12], [11.7, 12.07, 14.0], [13.95, 0.64, 9.42]]}}, "density": {"method": "The volume that VASP's r²SCAN+rVV10 gave after the learned potential's quench.", "known_error": "It was about 4% under the measured density in 32 chalcogenide glasses and films.", "g_per_cm3": 4.64}, "thermal_conductivity": {"method": "Calculated by the harmonic theory of Allen and Feldman, in r²SCAN+rVV10 without spin, by our plane-wave PAW DFT code. That relaxed the cell's atoms again at its volume, to 0.003 eV/Å, and found its force constants by perturbation theory, at 300 eV and Γ. They were interpolated to 4×4×4 wavevectors, with the long-ranged forces of the Born charges. A mode's diffusivity sums its couplings to the others by the heat flux, and we gave that sum's delta function a Gaussian's standard deviation of 0.35 meV, which is four spacings of the lower half of the modes. The modes have Bose–Einstein statistics, and the structure is frozen at every temperature. Anharmonicity, the long free paths of sound waves, any electrons' heat and a film's interfaces are left out.", "known_error": "It usually reads low, and it failed its check on changes. For about 35 chalcogenide glasses and films at room temperature, it gave a median of about 0.75 of the measured value, and 0.6 to 1.15 for eight in ten. Most bulk selenides read about 0.7, as did Ge₂Sb₂Te₅, the best-measured film, while one laboratory's films and two Te-rich glasses mostly read high. It followed the changes among bulk Ge–Ga–Se glasses, but among like tellurides it did worse than assuming none. Other temperatures are unchecked, and many such glasses soften or crystallise below 600 K.", "at_300_k_w_per_m_k": 0.118, "along_x_y_and_z_at_300_k_w_per_m_k": [0.126, 0.122, 0.104], "by_temperature_w_per_m_k": {"100 K": 0.108, "150 K": 0.113, "200 K": 0.116, "250 K": 0.117, "300 K": 0.118, "400 K": 0.118, "500 K": 0.119, "600 K": 0.119}}, "dielectric_response": {"method": "Perturbation theory in r²SCAN+rVV10 by our DFT code, on one shifted k-point, with the ions' part from the harmonic modes at Γ. One soft mode can dominate that part in a cell.", "known_error": "These weren't checked against measurements, and defect levels in a quenched cell's gap can inflate them. In 99 chalcogenide cells the electronic constant was a median 6% above that of a method in VASP, and the static one 9%. In this cell, the program warned that the k-points may be too few for this response.", "electronic_dielectric_constant": 8.78, "static_dielectric_constant": 13.0, "mean_born_charges_e": {"Ge": 2.34, "Se": -1.31, "Te": -0.15}}, "run_times": ["r²SCAN+rVV10 relaxation, perturbation theory with a field and Allen–Feldman sums in our DFT code (100 atoms): 2,980 s on 16 vCPUs (AMD EPYC)."]}